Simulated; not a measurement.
{"formula": "Ba4B8TeO19", "space_group": "Cc", "property": "Bader charges", "method": {"name": "r²SCAN, with Bader's analysis of the density", "program": "our DFT code", "known_error": "In our tests on over 100 crystals, our DFT code's and VASP's mean charges of an element differed by 0.01 e in the median, and by about 0.3 e at most, in perchlorates, where our DFT code's match a calculation with all the electrons."}, "notes": ["Sites are numbered by element in the order of the structure's list, and are given only where an element's atoms differ by 0.05 e or more.", "A Bader charge is not an oxidation state: in a salt it's usually smaller, and in an alloy it also counts how the atoms share the space.", "Our own script averages the atoms' charges, and gives any maximum of the density on a bond between two like atoms of a non-metal or metalloid to those atoms.", "The values leave out spin–orbit coupling.", "The remaining notes are on the crystal's structure and ground state.", "The gap in r²SCAN is typically 20 to 30% too narrow, by our tests."], "values": {"mean_charges_e": {"Ba": 1.66, "B": 2.43, "Te": 3.44, "O": -1.55}, "charges_of_unlike_sites_e": {"O1": -1.31, "O2": -1.63, "O3": -1.31, "O4": -1.62, "O5": -1.63, "O6": -1.63, "O7": -1.61, "O8": -1.63, "O9": -1.63, "O10": -1.63, "O11": -1.43, "O12": -1.61, "O13": -1.43, "O14": -1.63, "O15": -1.62, "O16": -1.64, "O17": -1.43, "O18": -1.43, "O19": -1.64}, "mean_basin_volumes_Å3": {"Ba": 23.4, "B": 1.3, "Te": 8.6, "O": 13.3}}, "structure": {"cell": {"a": 11.514, "b": 6.673, "c": 19.795, "beta": 105.73}, "sites": [["Ba", "4a", 0, 0.1006, 0], ["Ba", "4a", 0.1275, 0.3524, 0.2107], ["Ba", "4a", 0.2408, 0.2329, 0.8971], ["Ba", "4a", 0.2794, 0.1438, 0.6868], ["B", "4a", 0.0069, 0.4552, 0.3603], ["B", "4a", 0.0638, 0.3862, 0.536], ["B", "4a", 0.1826, 0.2103, 0.3809], ["B", "4a", 0.248, 0.396, 0.0685], ["B", "4a", 0.2585, 0.2601, 0.5142], ["B", "4a", 0.3661, 0.2494, 0.3272], ["B", "4a", 0.3681, 0.0703, 0.0684], ["B", "4a", 0.4656, 0.4048, 0.8293], ["Te", "4a", 0.4668, 0.351, 0.1983], ["O", "4a", 0.0496, 0.0052, 0.6439], ["O", "4a", 0.0835, 0.064, 0.3758], ["O", "4a", 0.1108, 0.2639, 0.753], ["O", "4a", 0.115, 0.4339, 0.0623], ["O", "4a", 0.1265, 0.415, 0.3686], ["O", "4a", 0.1351, 0.2332, 0.5246], ["O", "4a", 0.2487, 0.1664, 0.3279], ["O", "4a", 0.2552, 0.1831, 0.0526], ["O", "4a", 0.2681, 0.1897, 0.4478], ["O", "4a", 0.2865, 0.4777, 0.5198], ["O", "4a", 0.3071, 0.4475, 0.1434], ["O", "4a", 0.3486, 0.1459, 0.5678], ["O", "4a", 0.369, 0.213, 0.2524], ["O", "4a", 0.3753, 0.4631, 0.3444], ["O", "4a", 0.4226, 0.1932, 0.837], ["O", "4a", 0.4419, 0.1454, 0.0216], ["O", "4a", 0.4413, 0.105, 0.1432], ["O", "4a", 0.4662, 0.408, 0.7536], ["O", "4a", 0.4739, 0.1445, 0.3745]], "relaxed_in": "r²SCAN", "starting_structure": "a calculated one from the Open Quantum Materials Database"}, "ground_state": {"method": "r²SCAN", "program": "our DFT code", "energy_above_hull_meV_per_atom": 0, "magnetic_order": "none"}, "run_times": {"this_property": ["Our DFT code, r²SCAN single point with Bader charges (64 atoms, 64 k-points): 77 s on 16 vCPUs (AMD EPYC)."]}}